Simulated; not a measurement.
{"formula": "VN", "space_group": "Fm-3m", "property": "vacancy", "of": {"defect": "N vacancy", "charge": 0}, "method": {"name": "r²SCAN supercell, relaxed in a fixed cell", "program": "dft", "known_error": "In 25 pure metals the vacancy's energy was 0.3 eV from the measured one on average and up to 1.1 eV off; no alloy or metallic compound was checked, and of magnetic compounds only two oxides, whose O vacancies were 0.3 and 0.9 eV too high."}, "notes": ["It is in an antiferromagnetic supercell of 88 atoms that repeats every 9.7 Å.", "In the compound the chemical potential of N is at most its element's, and wherever it is lower, the vacancy costs less by as much.", "The remaining notes are on the crystal's structure and ground state.", "A real form can lie above another if it is made at high pressure or temperature. DFT can also misrank two forms, as r²SCAN puts rutile above anatase, and hcp Co above bcc.", "r²SCAN can give a metal moments that are too large, or that the real one lacks, and can choose the wrong order."], "caution": "Some of these results are doubtful; see the notes after them.", "values": {"formation_energy_with_its_atom_put_in_its_element_eV": 1.93, "the_same_with_no_atom_moved_eV": 2.16, "element_as": "N₂ molecules", "change_of_net_moment_muB": 1.3}, "structure": {"cell": {"a": 4.148}, "sites": [["V", "4a", 0, 0, 0], ["N", "4b", 0.5, 0.5, 0.5]], "relaxed_in": "r²SCAN", "starting_structure": "a measured one from the Crystallography Open Database"}, "ground_state": {"method": "r²SCAN", "program": "dft", "energy_above_hull_meV_per_atom": 132, "magnetic_order": "antiferromagnetic"}, "notes_on_the_results": {"notes": ["Relaxing moves the nearest atoms: 6 V by 0.06 Å outwards on average.", "A learned potential (PET-OMat) finds the crystal itself ready to distort, which may be its own error, so DFT started from the undistorted crystal. Other minima weren't looked for, and one may be lower.", "The remaining notes are on the crystal's structure and ground state.", "The crystal lies 132 meV per atom above another structure of this formula, one from the Materials Project in space group P-6m2.", "In its magnetic order, a distortion strains the crystal by up to 2.0%, which is averaged out in the structure that is given."]}, "run_times": {"this_property": ["The learned potential PET-OMat, relaxations of a supercell with a vacancy (87 atoms, 1 defect position): 33 s on 16 vCPUs (Intel Xeon).", "r²SCAN relaxation in a fixed cell, 2 runs (3×3×3 k-mesh, spin-polarised): 8.4 min (88 atoms, 4 steps) and 13 min (87 atoms, 8 steps) on 16 vCPUs (AMD EPYC).", "r²SCAN single point, 2 runs (spin-polarised): 78 s (4 atoms, 4,620 k-points) and 2.4 min (87 atoms, 3×3×3 k-mesh) on 16 vCPUs (AMD EPYC).", "r²SCAN single point (4 atoms, 594 k-points, spin-polarised): 21 s on 4 vCPUs (AMD EPYC).", "r²SCAN single point (87 atoms, 210 k-points, spin-polarised): 68 min on 32 vCPUs (Intel Xeon).", "Together these used 43 vCPU-hours.", "Its runs, timed or not, include those on the perfect crystal, but not any shared ones behind its element's energy."]}}